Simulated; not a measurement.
{"formula": "Ba2PdGa3Al4", "space_group": "P-4m2", "property": "relaxed structure and formation energy", "method": {"name": "r²SCAN", "program": "dft", "known_error": "On alloys and other crystals with few anions or none in our tests, it missed measured formation enthalpies by 0.05 eV per atom and volumes by 1.5% on average. Its competing phases and elements may have used any of our builds. Put on one zero, their energies agreed within 0.13 meV per atom in nine of ten, but about one magnetic run in fifty ended in another state."}, "notes": ["A learned potential took the relaxation's first steps, and DFT finished it. No distortion of lower symmetry was looked for, except any that an order of spins or orbitals brings, so the crystal may be unstable against one.", "The hull is built from a list of measured and predicted phases of these elements, in the same method. Most of those were relaxed by a learned potential and then loosely by DFT, which in a few left the potential's cell as it was.", "In our tests the cohesive energies of 22 transition metals missed by 0.4 eV per atom on average, and a compound carries its elements' errors in proportion.", "The states at the Fermi level are averaged over about 0.1 eV.", "A label such as Ga1 counts that element's sites, in the structure's order.", "Our list of phases has no other structure of this formula, so none was compared."], "structure": {"cell": {"a": 4.51, "c": 10.982}, "sites": [["Ba", "2g", 0, 0.5, 0.2472], ["Pd", "1a", 0, 0, 0], ["Ga", "1b", 0.5, 0.5, 0], ["Ga", "2g", 0, 0.5, 0.6348], ["Al", "1c", 0.5, 0.5, 0.5], ["Al", "1d", 0, 0, 0.5], ["Al", "2g", 0, 0.5, 0.8849]], "relaxed_in": "r²SCAN", "before_relaxation": {"source": "a calculated one from the Alexandria database", "space_group": "P-4m2", "cell": {"a": 4.522, "c": 11.1}, "sites": [["Ba", "2g", 0, 0.5, 0.2483], ["Pd", "1a", 0, 0, 0], ["Ga", "1b", 0.5, 0.5, 0], ["Ga", "2g", 0, 0.5, 0.6355], ["Al", "1c", 0.5, 0.5, 0.5], ["Al", "1d", 0, 0, 0.5], ["Al", "2g", 0, 0.5, 0.8827]]}}, "values": {"formation_energy_eV_per_atom": -0.481, "energy_above_hull_meV_per_atom": 67, "cohesive_energy_eV_per_atom": 3.59, "band_gap_eV": 0.0, "states_at_fermi_level_per_eV_per_atom": 0.46, "unenhanced_sommerfeld_coefficient_mJ_per_K2_per_mol_of_atoms": 1.09, "density_g_per_cm3": 5.19, "volume_Å3_per_atom": 22.34, "magnetic_order": "none", "dimensions_of_bonding": 3, "is_polar": false, "nearest_neighbours_Å": {"Ga–Al": 2.58, "Pd–Al": 2.58, "Ba–Ga": 3.44}, "neighbours": {"Ba": "6 Ga (4 at 3.44 and 2 at 3.53 Å), 8 Al (4 at 3.50 and 4 at 3.58 Å) and 2 Pd at 3.53 Å", "Pd": "4 Al at 2.58 Å, 4 Ga at 3.19 Å and 4 Ba at 3.53 Å", "Ga1": "4 Al at 2.58 Å, 4 Pd at 3.19 Å and 4 Ba at 3.53 Å", "Ga2": "5 Al (4 at 2.70 and 1 at 2.75 Å) and 4 Ba at 3.44 Å", "Al1 and Al2": "4 Ga at 2.70 Å, 4 Al at 3.19 Å and 4 Ba at 3.58 Å [distorted cuboctahedron]", "Al3": "2 Pd at 2.58 Å, 3 Ga (2 at 2.58 and 1 at 2.75 Å) and 4 Ba at 3.50 Å"}, "lowest_mixture_of_other_formulas": [{"formula": "BaPd2Al5", "space_group": "Immm", "share_of_atoms": 0.4, "formation_energy_eV_per_atom": -0.636, "structure_is_from": "OQMD"}, {"formula": "BaGa2Al2", "space_group": "I4/mmm", "share_of_atoms": 0.375, "formation_energy_eV_per_atom": -0.438, "structure_is_from": "the Materials Project"}, {"formula": "BaGa2", "space_group": "P6/mmm", "share_of_atoms": 0.225, "formation_energy_eV_per_atom": -0.577, "structure_is_from": "the Materials Project"}], "energy_above_that_mixture_meV_per_atom": 67}, "notes_on_the_results": {"notes": ["The formation energy is relative to bcc Ba, fcc Pd (ferromagnetic in r²SCAN, unlike the real metal; the moments lower that metal by about 10 meV per Pd atom), α-Ga and fcc Al.", "No moments survive from a start with parallel spins."]}, "run_times": {"relaxation_and_ground_state": ["The learned potential PET-MAD, first guess at the structure, which DFT may not use (10 atoms): 12 s on 4 vCPUs (AMD EPYC).", "r²SCAN single point, 4 runs (10 atoms): from 9 s (144 k-points, light settings) to 36 s (75 k-points, spin-polarised) on 4 vCPUs (Intel Xeon), summing to 99 s.", "r²SCAN relaxation (10 atoms, 192 k-points, 5 steps): 5 s on 16 vCPUs (AMD EPYC).", "r²SCAN single point with band energies (10 atoms, 196 k-points, bands at 121 k-points): 8 s on 16 vCPUs (AMD EPYC).", "Together these used 11 vCPU-minutes."]}}